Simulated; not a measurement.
{"formula": "MgAl10O16", "space_group": "R3m", "property": "piezoelectric response", "method": {"name": "r²SCAN, from the Berry phases and stresses of strained cells, the Born charges and the vibrations at Γ, at 0 K", "program": "dft", "known_error": "In our tests of r²SCAN on three crystals like wurtzite, d₃₃ was 2 to 20% from the measured one, and a soft crystal's coefficients, or those whose electrons' and atoms' parts largely cancel, can be much further off."}, "notes": ["But for a few atoms, the crystal's cell is nearly 2 copies of a smaller one. The smaller cell's bands and phonon branches are folded into this one's zone, so a gap may be direct, or a state or mode lie at Γ, only by that folding.", "The coefficients are the independent ones of one domain, in Voigt's notation, with x along a and y in the plane of a and b. e is for a held strain, and d for a free crystal.", "The remaining notes are on the crystal's structure and ground state.", "The gap in r²SCAN is typically 20 to 30% too narrow, by our tests."], "structure": {"cell": {"a": 5.659, "c": 27.115}, "sites": [["Mg", "3a", 0, 0, 0.0002], ["Al", "3a", 0, 0, 0.1186], ["Al", "3a", 0, 0, 0.3121], ["Al", "3a", 0, 0, 0.5], ["Al", "3a", 0, 0, 0.6207], ["Al", "9b", 0.1613, 0.8387, 0.8894], ["Al", "9b", 0.168, 0.832, 0.3964], ["O", "3a", 0, 0, 0.1873], ["O", "3a", 0, 0, 0.4343], ["O", "3a", 0, 0, 0.6873], ["O", "3a", 0, 0, 0.9275], ["O", "9b", 0.1542, 0.8458, 0.2675], ["O", "9b", 0.1654, 0.8346, 0.7625], ["O", "9b", 0.1659, 0.8341, 0.5236], ["O", "9b", 0.1871, 0.8129, 0.0214]], "relaxed_in": "r²SCAN", "starting_structure": "a calculated one from the Materials Project"}, "values": {"largest_longitudinal_e_C_per_m2": 0.29, "largest_longitudinal_d_pC_per_N": 0.9, "largest_shear_d_pC_per_N": 1.6, "size_of_hydrostatic_d_pC_per_N": 0.1, "largest_longitudinal_g_mV_m_per_N": 12.1, "largest_thickness_coupling_k2_percent": 0.3, "largest_shear_thickness_coupling_k2_percent": 0.6, "largest_clamped_film_e31f_C_per_m2": 0.24, "largest_harvesting_figure_GPa": 0.8, "e_C_per_m2": {"e15": 0.14, "e22": 0.22, "e31": 0.08, "e33": -0.19}, "d_pC_per_N": {"d15": 1.1, "d22": 0.6, "d31": 0.3, "d33": -0.6}, "elastic_constants_GPa": {"C11": 414, "C12": 130, "C13": 101, "C33": 385, "C44": 88.9, "C14": -39.1}}, "ground_state": {"method": "r²SCAN", "program": "dft", "energy_above_hull_meV_per_atom": 30, "magnetic_order": "none"}, "notes_on_the_results": {"notes": ["The longitudinal e is largest in size along (x, y, z) = (0.00, 0.95, 0.32), at +0.29 C/m². Of that, +0.03 comes from the electrons with the atoms held, and +0.26 from the atoms' shifts, to which the vibration at 279 cm⁻¹ (46% Al, 43% O and 11% Mg, by kinetic energy) gives +0.16.", "A plate's most nearly longitudinal thickness vibration has a coupling k² of up to 0.3%, with the plate's normal along (x, y, z) = (0.00, 0.94, 0.33). Along it, the static permittivity with the cell held is 8.3, and the stiffness against stretching is 431 GPa. A shear thickness vibration's k² is up to 0.6%, with the normal along a. Its motion is along (x, y, z) = (0.00, 0.88, −0.47), with an e of 0.26 C/m² in size and a stiffness at zero field of 163 GPa. The static permittivity along that normal is 8.3.", "In a film that its substrate holds in the plane, the transverse coefficient e₃₁,f, which is the charge on its faces for a stretch in the plane, is up to 0.24 C/m² in size, with the film's normal along (x, y, z) = (0.00, 0.95, 0.32). With that normal, e₃₁,f is −0.24 C/m² for a stretch along (x, y, z) = (1.00, 0.00, 0.00), against −0.19 for one across that. Of the −0.24, −0.02 comes from the electrons with the atoms held, and −0.22 from the atoms' shifts, to which the vibration at 489 cm⁻¹ (61% O and 37% Al, by kinetic energy) gives −0.12. The harvesting figure e₃₁,f²/ε is up to 0.8 GPa, with the normal along (x, y, z) = (0.00, 0.95, 0.32), where the film's relative permittivity is 8.3.", "In size, the largest longitudinal d is 0.9 pC/N, along (x, y, z) = (0.00, 0.94, 0.35). The largest voltage coefficient g of a plate with electrodes on its faces, which is d over the free crystal's permittivity, both along its normal, is 12.1 mV m/N, along (x, y, z) = (0.00, 0.94, 0.35). The largest shear coefficient of any cut is 1.6 pC/N in size, with the field along a, and the shear in a plane that contains the field. The hydrostatic coefficient, which is the polarisation that an equal pressure on all sides gives, is 0.1 pC/N in size. For a field along the polar axis, in whichever sense gives the larger result, the least of the three principal strain coefficients is −0.3 pC/N. That is no further from zero than its error of 0.8 pC/N, so its sign isn't settled."]}, "run_times": {"this_property": ["r²SCAN DFPT Γ-point phonons, permittivity and Born charges with their ground state (27 atoms, 32 k-points, 32-point k-mesh for the density and further k-points of its own for the field's response): 24 s on 16 vCPUs (AMD EPYC).", "r²SCAN single point with Berry-phase polarisation (27 atoms, 5×5×5 k-mesh): 40 s on 4 vCPUs (AMD EPYC).", "r²SCAN single point with Berry-phase polarisation, 4 runs (27 atoms, 5×5×5 k-mesh): 23 to 28 s each on 16 vCPUs (AMD EPYC), summing to 98 s.", "Together these used 35 vCPU-minutes."]}}